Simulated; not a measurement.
{"formula": "ZnGeAs2", "space_group": "I-42d", "property": "point defect", "of": {"defect": "As on Zn's site"}, "method": {"name": "HSE06 supercell at one k-point, with the atoms held where r²SCAN left them after a search in PBEsol, and corrected for its size", "program": "VASP 6.6.1, with our DFT code for the band gap and the permittivities, our DFT code for the step to the valence-band top, and pydefect 0.10.1 for the correction", "known_error": "This sort of defect wasn't checked systematically, but donors' levels deeper than 0.1 eV were 0.3 eV from measured ones on average, and anion vacancies' 0.5 eV. Any check of this hybrid's levels against measurement, here or in the notes, used r²SCAN's step from the supercell's highest filled level to the valence-band top. None was repeated with the hybrid's own step, which is used here. That step is calculated in our DFT code, and is taken to be the same in VASP."}, "notes": ["Charges from +3 to −3 were calculated, in a supercell of 48 atoms whose images lie 10.6 Å apart. There, at one k-point, VASP relaxed 22 defect structures with PBEsol, and then, with r²SCAN, the best at each charge that the defect held. A relaxation stops, often at its first step in the second functional, once it is predicted to gain under 4 meV more in the first or 8 meV in the second, and that gain is counted. One that runs out of steps may have up to 50 meV left. The size correction (after Kumagai and Oba) uses a static permittivity of 15.0 to 15.5 by axis.", "Only the nearest neighbours are listed, so longer bonds may be left out."], "caution": "Some of these results are doubtful; see the notes after them.", "structure": {"cell": {"a": 5.672, "c": 11.203}, "sites": [["Zn", "4a", 0, 0, 0], ["Ge", "4b", 0, 0, 0.5], ["As", "8d", 0.2509, 0.25, 0.125]], "relaxed_in": "r²SCAN", "starting_structure": "a measured one from the Crystallography Open Database"}, "values": {"host_band_gap_eV": 1.03, "stable_charges": [2, 1, -1], "further_charges_may_be_stable": true, "transition_levels": [{"charges": "+2/+1", "above_valence_band_eV": 0.19, "below_conduction_band_eV": 0.85}, {"charges": "+1/-1", "above_valence_band_eV": 0.97, "below_conduction_band_eV": 0.07}]}, "ground_state": {"method": "r²SCAN", "program": "our DFT code", "energy_above_hull_meV_per_atom": 0, "magnetic_order": "none"}, "notes_on_the_results": {"notes": ["VASP then ran HSE06 on six of the defect's structures and on the perfect cell, with the atoms held. Those are the states that were stable in r²SCAN or might become so, and the hybrid hasn't tested any other charge. The valence-band top is the perfect cell's highest level, moved by HSE06's own step from its k-point to the true top, and the gap of 1.0 eV is HSE06's by our DFT code. The step from the perfect cell's highest filled level to the valence-band top is 0.32 eV, by two HSE06 runs in our DFT code on r²SCAN's structures: the perfect supercell at its one k-point, and the crystal's own cell on a k-mesh. Having only one k-point shifts that level, usually downwards through the exact exchange, and counting the step from it cancels that error.", "As the Fermi level rises through the gap, the defect's charge goes from +2 to +1, then −1. (+2/+1) lies 0.19 eV above the valence-band top and 0.85 eV below the conduction-band bottom. (+1/−1) lies 0.97 eV above the valence-band top and 0.07 eV below the conduction-band bottom. It takes more than one electron at once, but there the charge 0 lies 0.04 eV higher, so near that a negative U isn't shown.", "Counting from the valence-band top, the study from r²SCAN's energies, in the same gap, has (+2/+1) at 0.14 eV; (+1/−1) at 0.93 eV.", "At a charge of +2, with one unpaired electron and 75% of the atoms' spin on five As, it has 4 As at 2.56 to 2.58 Å, where Zn had 4 As at 2.45 Å. At a charge of +1, it has 4 As at 2.57 to 2.63 Å, where Zn had 4 As at 2.45 Å. At a charge of −1, it has 1 Zn at 2.45 Å and 2 As at 2.48 Å, where Zn had 4 As at 2.45 Å, and lies 0.8 Å off the site, and one As atom has moved 1.1 Å away from the defect's site.", "So near the valence-band top, and at so high a charge, (+2/+1) may not lie in the gap at all, given the error of the correction for the cell's size.", "The level (+1/−1) lies so near the conduction-band bottom that the charge −1 may not be stable.", "The remaining notes are on the crystal's structure and ground state.", "Only estimates put some other structures of this formula higher, so one may still be lower. They rest partly on a stored DFT result in our DFT code's r²SCAN+rVV10, shifted by a fit to the scale of our DFT code's r²SCAN, and partly on a structure that a learned potential relaxed, and DFT didn't.", "At its size, the gap in r²SCAN is typically 20 to 40% too narrow, by our tests, and can be under half the real one."]}, "run_times": {"this_property": ["Our DFT code, r²SCAN single point (8 atoms, 75 k-points): 9 s on 4 vCPUs (AMD EPYC).", "Our DFT code, HSE06 single point with band energies (8 atoms, 75 k-points, bands at 2 k-points): 41 s on 16 vCPUs (AMD EPYC).", "Our DFT code, r²SCAN single point with band energies (8 atoms, 5×5×5 k-mesh, bands at 4 k-points): 22 s on 4 vCPUs (AMD EPYC).", "Our DFT code, r²SCAN DFPT Γ-point phonons, permittivity and Born charges with their ground state (8 atoms, 200 k-points, 4,320-point k-mesh for the field's response in a reduced basis): 29 min on 32 vCPUs (Intel Xeon).", "pydefect, finite-size charge corrections, 30 runs: 2 to 3 s each on 4 vCPUs (AMD EPYC), summing to 66 s.", "Its runs, timed or not, include those on the perfect crystal, and the semilocal search for the defect's structures."]}}